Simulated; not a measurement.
{"formula": "Li2SnF6", "space_group": "P4_2/mnm", "property": "band gap", "method": {"name": "HSE06, without phonons or spin–orbit coupling, but for the values that name the coupling", "program": "dft"}, "notes": ["The change that spin–orbit coupling makes to the gap is from HSE06 made self-consistent with it."], "values": {"band_gap_eV": 7.72, "gap_type": "direct", "valence_top_at": "Γ", "conduction_bottom_at": "Γ", "least_direct_gap_eV": 7.72, "band_gap_with_spin_orbit_eV": 7.72, "least_direct_gap_with_spin_orbit_eV": 7.72}, "structure": {"cell": {"a": 4.695, "c": 9.132}, "sites": [["Li", "4e", 0, 0, 0.3387], ["Sn", "2a", 0, 0, 0], ["F", "4f", 0.2982, 0.2982, 0], ["F", "8j", 0.3021, 0.3021, 0.3387]], "relaxed_in": "r²SCAN", "starting_structure": "a calculated one from the Materials Cloud three-dimensional crystals database, as copied in the data set Massive Atomic Diversity"}, "ground_state": {"method": "r²SCAN", "program": "dft", "energy_above_hull_meV_per_atom": 10, "band_gap_eV": 6.22, "band_gap_with_spin_orbit_eV": 6.22, "magnetic_order": "none"}, "notes_on_the_results": {"notes": ["The remaining notes are on the crystal's structure and ground state.", "The crystal lies 10 meV per atom above another structure of this formula, one from the Materials Project in space group P-31m."], "on_the_method": {"known_error": "In our tests on 19 halides to which it gave over 6 eV, HSE06 was 2 eV narrower than the measured gap on average."}}, "run_times": {"this_property": ["HSE06 single point, 2 runs (18 atoms): 7 s (18 k-points) and 10 s (32 k-points) on 16 vCPUs (AMD EPYC).", "HSE06+SOC single point (18 atoms, 18 k-points): 32 s on 16 vCPUs (AMD EPYC).", "Together these used 13 vCPU-minutes."]}}